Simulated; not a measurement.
{"formula": "Sr2CoO4", "space_group": "Cmce", "property": "effective masses", "method": {"name": "r²SCAN+U without spin–orbit coupling or phonons, as the bare bands' conductivity masses, averaged over each edge's carriers at 300 K", "program": "The DFT code and BoltzTraP2 26.3.1"}, "notes": ["A carrier's mass is the harmonic mean over directions.", "The distance to the next band is the least at one k-point, among the states within 0.1 eV of the edge.", "A density-of-states mass is that of one band with both spins which would hold as many carriers.", "The moments are held in their order, which a real crystal may have lost at 300 K. Another order, even of nearly the same energy, can halve or double a heavy mass.", "Values are capped at 50 mₑ. A heavier mass is only rough, and the interpolation's noise can make it far too light.", "These masses can depend strongly on the U, and with the same U two codes differed by a quarter in one of our tests. Real carriers in such a crystal may hop as small polarons, which are left out.", "Coordinates of k are in the reciprocal axes of the conventional cell.", "The remaining notes are on the crystal's structure and ground state.", "In our tests on oxides, the gap in r²SCAN with a U missed measured ones by 0.5 eV on average, and was about as often too wide as too narrow.", "r²SCAN+U can choose the wrong magnetic order, or give one to a crystal that really has none."], "caution": "Some of these results are doubtful; see the notes after them.", "values": {"electron_mass_mₑ": 5.2, "electron_masses_by_direction_mₑ": {"along b": 3.4, "along c": 3.5, "along a": "over 50"}, "electron_density_of_states_mass_mₑ": 6.1, "effective_density_of_conduction_states_at_300_K_per_cm3": 3.8e+20, "conduction_bottom_at": "Γ", "distance_to_the_next_conduction_band_of_its_spin_eV": 0.16, "distance_to_the_conduction_bottom_of_the_other_spin_eV": 0.22, "hole_mass_mₑ": 1.2, "hole_masses_by_direction_mₑ": {"along b": 0.91, "along c": 0.95, "along a": 2.8}, "hole_density_of_states_mass_mₑ": 2.5, "effective_density_of_valence_states_at_300_K_per_cm3": 9.7e+19, "valence_top_at": "near k = (0.94, 0.37, 0)", "distance_to_the_next_valence_band_of_its_spin_eV": 0.15, "distance_to_the_valence_top_of_the_other_spin_eV": 0.13}, "structure": {"cell": {"a": 12.538, "b": 5.415, "c": 5.415}, "sites": [["Sr", "8d", 0.3552, 0, 0], ["Co", "4a", 0, 0, 0], ["O", "8d", 0.1585, 0, 0], ["O", "8f", 0, 0.2301, 0.2301]], "relaxed_in": "r²SCAN+U (U = 2.3 eV on Co)", "starting_structure": "a calculated one from the Alexandria database"}, "ground_state": {"method": "r²SCAN+U", "program": "dft", "energy_above_hull_meV_per_atom": 0, "magnetic_order": "ferromagnetic", "kind_of_order_is_decided_in_this_method": false}, "notes_on_the_results": {"notes": ["Electrons, whose edge lies at Γ: 3.44 mₑ along b, 3.46 along c and over 1700 along a, with a harmonic mean of 5.17. Their density-of-states mass, that of one band with both spins which would hold as many carriers as all their valleys do, is 6.14 mₑ. At the edge's own wavevector, the next band of its spin lies 0.16 eV higher. Among the states within 0.1 eV of the edge, that vertical distance is no smaller. The other spin's edge lies about 0.22 eV higher.", "The gap of these bands, 0.78 eV, is well under HSE06's, 1.75, but HSE06 can overstate the gaps of such compounds, so either may be the nearer.", "The remaining notes are on the crystal's structure and ground state.", "The crystal's relaxation began in space group P-1 with 28 atoms in the primitive cell, and ended within 0.03 Å of the higher symmetry of space group Cmce.", "The magnetic order is undecided, since the lowest states are too close to rank with confidence."], "on_the_method": {"known_error": "We have no test on magnets or on bands as narrow as its electrons', whose masses depend strongly on the functional and the U, and whose real carriers often hop as small polarons."}}, "run_times": {"this_property": ["r²SCAN+U single point with band energies, 7 runs (14 atoms, 200 k-points, spin-polarised): from 9 s (bands at 2 k-points) to 30 s (bands at 320 k-points) on 16 vCPUs (AMD EPYC), summing to 2.1 min.", "BoltzTraP2, band interpolation and Boltzmann transport (14 atoms, 14 bands, 627 irreducible k-points): 27 s on 4 vCPUs (Intel Xeon).", "Together these used 36 vCPU-minutes."]}}